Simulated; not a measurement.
{"formula": "Y4NiRh3", "space_group": "Pmmm", "property": "orbital make-up of the electronic states", "method": {"name": "r²SCAN, with Löwdin's projections of the states", "program": "our DFT code", "known_error": "In our tests on 61 crystals, our DFT code and VASP agreed within 0.05 eV on a centre and 1 point on a share nine times in ten, but another choice of orbitals often changes a share by 10 to 60% of itself, and typically moves a centre by 0.1 eV, or by 0.3 for an early metal's d and 0.7 for a metal's p."}, "notes": ["Our DFT code projects the states on free atoms' orbitals, made orthogonal by Löwdin's method, and our own script averages over energy, so counts and shares are approximate.", "A shell's centre is the mean energy of the middle 80% of its filled states, over all its element's atoms, and its marks are the means around their 10% and 90% points. Its count includes its share of the bonds, so a formally empty shell has one too.", "Energies are from the Fermi level, and states are counted down to −12 eV, or −17 for Y 4d. A shell may have gaps between its marks, so its centre is a mean and needn't be a level. Weight in a distant band can pull a mark far out, and the centre too.", "Densities of states are of both spins, and are converged to about 5%, except beside narrow peaks and in dips. Those at the Fermi level are averaged over about 0.1 eV, so beside a steep edge they take in its tail.", "The rest of the states lies in shells that aren't named, such as most elements' outer s, or in no orbital, as between the atoms. Most metals' empty p shells aren't projected on, so their neighbours' counts and shares take in part of that weight.", "The d shell of Y is wide enough to take in part of the neighbours' states, so its weight in the filled states and at the Fermi level can be too high."], "structure": {"cell": {"a": 3.383, "b": 4.833, "c": 9.667}, "sites": [["Y", "1a", 0, 0, 0], ["Y", "1c", 0, 0, 0.5], ["Y", "2r", 0, 0.5, 0.2478], ["Ni", "1f", 0.5, 0.5, 0], ["Rh", "1h", 0.5, 0.5, 0.5], ["Rh", "2s", 0.5, 0, 0.2498]], "relaxed_in": "r²SCAN", "starting_structure": "a calculated one from the Alexandria database"}, "values": {"filled_shells": {"Y 4d": {"electrons_per_atom": 2.0, "centre_eV": -2.44, "lower_mark_eV": -3.7, "upper_mark_eV": -0.7}, "Ni 3d": {"electrons_per_atom": 8.9, "centre_eV": -1.74, "lower_mark_eV": -2.5, "upper_mark_eV": -1.1}, "Rh 4d": {"electrons_per_atom": 8.4, "centre_eV": -2.47, "lower_mark_eV": -3.4, "upper_mark_eV": -1.4}}, "states_at_the_fermi_level_per_eV_per_atom": 0.54, "mean_states_per_eV_per_atom_in_ranges_from_the_fermi_level": {"−1.5 to 0 eV": 0.62, "−0.3 to 0 eV": 0.47, "0 to 0.3 eV": 0.52, "0 to 1.5 eV": 0.67}, "shares_at_the_fermi_level_percent": {"Y 4d": 35, "Rh 4d": 30, "Ni 3d": 15, "the rest": 20}, "states_at_the_fermi_level_per_eV_per_atom_of_its_element": {"Y 4d": 0.38, "Ni 3d": 0.67, "Rh 4d": 0.43}}, "ground_state": {"method": "r²SCAN", "program": "our DFT code", "energy_above_hull_meV_per_atom": 18, "magnetic_order": "none"}, "notes_on_the_results": {"notes": ["Within 1.5 eV of the Fermi level the density of states, per eV and atom and averaged over about 0.1 eV, is highest (2.02) at the lower end of that range. Within 1.5 eV of the Fermi level it is lowest (0.41) at −0.60 eV."]}, "run_times": {"this_property": ["Our DFT code, r²SCAN single point with density of states (8 atoms, 352 k-points, 1,862-point k-mesh for the density of states): 27 s on 16 vCPUs (AMD EPYC)."]}}